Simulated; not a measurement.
{"material": "amorphous Hf₀.₅Si₀.₅O₁.₇₁N₀.₁₉ on 4H-SiC", "family": "amorphous insulators on GaN and silicon carbide", "design": {"channel": "4H-SiC", "host": "Hf", "guest": "Si", "share": 0.5, "nitrogen": 0.1}, "what": "one periodic stack of amorphous Hf₀.₅Si₀.₅O₁.₇₁N₀.₁₉ and 4H-SiC(0001), with two interfaces", "formula": "Hf18C120H24N8O72Si138", "method": "Quenched from the melt with the learned potential PET-MAD, and partly relaxed in r²SCAN with the channel's inner planes held. The barriers use this stack's line-up, HSE06 edges for the channel, and dielectric-dependent PBE0 edges for the vibrating glass. The channel is two mirrored halves, whose backs are capped with hydrogen and face each other across a gap.", "check_against_measurements": {"summary": "Barriers for holes were compared with 18 photoemission values from three groups, mostly of simple oxides on GaN. A change of insulator within one group's values was 0.63 eV off, against 1.03 eV for predicting no change, but among the metal oxides alone it was hardly better than predicting no change. Barriers for electrons failed the same check (1.6 eV off, no better than no change), and oxynitrides, the interface's own dipole and the other properties are unchecked.", "properties": {"barrier for holes": {"bar": "missed, with an error in a change of 0.63 eV, where 0.5 was allowed and predicting no change gives 1.03", "least_change_taken_as_resolved": "0.65 eV"}}, "failed": {"barrier for electrons": "an error in a change of 1.63 eV, against a bar of 0.50 and 1.60 for predicting no change"}}, "known_limit": "Against 12 measured cases on GaN and SiC, ten of this method's conduction edges were within about 0.8 eV, as often high as low. MgO's was about 3 eV too low, and that of an oxide of Al and Ti 1.5 eV too high. So a change in the barrier for electrons between insulators was no better than predicting none.", "caveats": ["By our own rule, a cell is partly crystallised if its cations' strongest Bragg peak is over half a perfect crystal's. Glassy ones have 0.15 to 0.4 of it, and some lie between.", "The hybrid's gaps of these glasses can miss those of real films by about 2 eV either way. Silica's is 9.9 eV against a measured 8.9 (Afanas'ev and Stesmans, 2000), and MgO's barriers on GaN are 2.3 eV for holes and 0.1 for electrons, against a measured 1.2 and 2.8 (Supardan and colleagues, 2019)."], "against_photoemission": "This very pair wasn't compared. In the check's Al₂Hf₂O₇ on 4H-SiC, the insulator's conduction edge over the channel's valence edge is 0.24 eV below one group's measured value, and the barrier for holes is 1.01 eV above one group's measured value. In the check's HfO₂ on 4H-SiC, the insulator's conduction edge over the channel's valence edge is 0.23 eV above one group's measured value, and the barrier for holes is 0.57 eV above one group's measured value. In the check's SiO₂ on 4H-SiC, the insulator's conduction edge over the channel's valence edge is 0.13 eV above one group's measured value, and the barrier for holes is 0.88 eV above one group's measured value. Nitrogen moves the valence edge, and this design may miss by another amount.", "quench_ps": 13.8, "partly_crystallised": false, "strongest_bragg_peak_of_the_cations": 0.234, "barriers_ev": {"electrons": 1.915, "holes": 1.295}, "r2scan_gap_at_one_k_point_ev": 0.846, "largest_force_left_ev_angstrom": 0.105, "structure_from_learned_potential": {"lattice_angstrom": [[9.228, 5.328, 0.0], [-9.228, 5.328, 0.0], [0.0, 0.0, 44.816]], "sites_fractional": [["Si", 0.9956, 0.4968, 0.6138], ["Si", 0.1668, 0.8254, 0.6129], ["Si", 0.9967, 0.9951, 0.613], ["Si", 0.167, 0.3379, 0.6114], ["Si", 0.3351, 0.6695, 0.6101], ["Si", 0.3313, 0.1674, 0.6044], ["Si", 0.5042, 0.5113, 0.6117], ["Si", 0.6676, 0.8366, 0.6081], ["Si", 0.5063, 0.0035, 0.6113], ["Si", 0.6619, 0.3342, 0.6141], ["Si", 0.8301, 0.6667, 0.6102], ["Si", 0.8377, 0.1718, 0.6114], ["C", 0.1635, 0.6621, 0.5975], ["C", 0.3331, 0.9991, 0.5991], ["C", 0.1635, 0.1661, 0.5984], ["C", 0.3353, 0.5023, 0.5976], ["C", 0.4999, 0.8367, 0.5961], ["C", 0.4984, 0.3371, 0.5987], ["C", 0.6676, 0.6689, 0.5949], ["C", 0.8367, 0.004, 0.5971], ["C", 0.6683, 0.1718, 0.5982], ["C", 0.8302, 0.4978, 0.599], ["C", 0.0029, 0.8319, 0.5984], ["C", 0.0019, 0.3374, 0.5969], ["Si", 0.1649, 0.6648, 0.5555], ["Si", 0.3329, 0.999, 0.555], ["Si", 0.1652, 0.1664, 0.5549], ["Si", 0.3338, 0.5009, 0.5553], ["Si", 0.5, 0.834, 0.5546], ["Si", 0.5006, 0.3348, 0.555], ["Si", 0.6667, 0.6669, 0.5542], ["Si", 0.8343, 0.0009, 0.5552], ["Si", 0.6676, 0.1681, 0.5557], ["Si", 0.833, 0.4989, 0.556], ["Si", 0.0003, 0.8327, 0.5557], ["Si", 0.0003, 0.3349, 0.5554], ["C", 0.1667, 0.5, 0.5414], ["C", 0.3333, 0.8333, 0.5414], ["C", 0.1667, 1.0, 0.5414], ["C", 0.3333, 0.3333, 0.5414], ["C", 0.5, 0.6667, 0.5414], ["C", 0.5, 0.1667, 0.5414], ["C", 0.6667, 0.5, 0.5414], ["C", 0.8333, 0.8333, 0.5414], ["C", 0.6667, 1.0, 0.5414], ["C", 0.8333, 0.3333, 0.5414], ["C", 0.0, 0.6667, 0.5414], ["C", 0.0, 0.1667, 0.5414], ["Si", 0.1667, 0.5, 0.4991], ["Si", 0.3333, 0.8333, 0.4991], ["Si", 0.1667, 1.0, 0.4991], ["Si", 0.3333, 0.3333, 0.4991], ["Si", 0.5, 0.6667, 0.4991], ["Si", 0.5, 0.1667, 0.4991], ["Si", 0.6667, 0.5, 0.4991], ["Si", 0.8333, 0.8333, 0.4991], ["Si", 0.6667, 1.0, 0.4991], ["Si", 0.8333, 0.3333, 0.4991], ["Si", 0.0, 0.6667, 0.4991], ["Si", 0.0, 0.1667, 0.4991], ["C", 0.1667, 0.6667, 0.485], ["C", 0.3333, 0.0, 0.485], ["C", 0.1667, 0.1667, 0.485], ["C", 0.3333, 0.5, 0.485], ["C", 0.5, 0.8333, 0.485], ["C", 0.5, 0.3333, 0.485], ["C", 0.6667, 0.6667, 0.485], ["C", 0.8333, 0.0, 0.485], ["C", 0.6667, 0.1667, 0.485], ["C", 0.8333, 0.5, 0.485], ["C", 0.0, 0.8333, 0.485], ["C", 0.0, 0.3333, 0.485], ["Si", 0.1667, 0.6667, 0.4429], ["Si", 0.3333, 0.0, 0.4429], ["Si", 0.1667, 0.1667, 0.4429], ["Si", 0.3333, 0.5, 0.4429], ["Si", 0.5, 0.8333, 0.4429], ["Si", 0.5, 0.3333, 0.4429], ["Si", 0.6667, 0.6667, 0.4429], ["Si", 0.8333, 0.0, 0.4429], ["Si", 0.6667, 0.1667, 0.4429], ["Si", 0.8333, 0.5, 0.4429], ["Si", 0.0, 0.8333, 0.4429], ["Si", 0.0, 0.3333, 0.4429], ["C", 1.0, 0.5, 0.429], ["C", 0.1667, 0.8333, 0.429], ["C", 0.0, 0.0, 0.429], ["C", 0.1667, 0.3333, 0.429], ["C", 0.3333, 0.6667, 0.429], ["C", 0.3333, 0.1667, 0.429], ["C", 0.5, 0.5, 0.429], ["C", 0.6667, 0.8333, 0.429], ["C", 0.5, 1.0, 0.429], ["C", 0.6667, 0.3333, 0.429], ["C", 0.8333, 0.6667, 0.429], ["C", 0.8333, 0.1667, 0.429], ["Si", 1.0, 0.5, 0.3868], ["Si", 0.1667, 0.8333, 0.3868], ["Si", 0.0, 0.0, 0.3868], ["Si", 0.1667, 0.3333, 0.3868], ["Si", 0.3333, 0.6667, 0.3868], ["Si", 0.3333, 0.1667, 0.3868], ["Si", 0.5, 0.5, 0.3868], ["Si", 0.6667, 0.8333, 0.3868], ["Si", 0.5, 1.0, 0.3868], ["Si", 0.6667, 0.3333, 0.3868], ["Si", 0.8333, 0.6667, 0.3868], ["Si", 0.8333, 0.1667, 0.3868], ["C", 0.1667, 0.6667, 0.3727], ["C", 0.3333, 0.0, 0.3727], ["C", 0.1667, 0.1667, 0.3727], ["C", 0.3333, 0.5, 0.3727], ["C", 0.5, 0.8333, 0.3727], ["C", 0.5, 0.3333, 0.3727], ["C", 0.6667, 0.6667, 0.3727], ["C", 0.8333, 0.0, 0.3727], ["C", 0.6667, 0.1667, 0.3727], ["C", 0.8333, 0.5, 0.3727], ["C", 0.0, 0.8333, 0.3727], ["C", 0.0, 0.3333, 0.3727], ["H", 0.1667, 0.6667, 0.3488], ["H", 0.3333, 0.0, 0.3488], ["H", 0.1667, 0.1667, 0.3488], ["H", 0.3333, 0.5, 0.3488], ["H", 0.5, 0.8333, 0.3488], ["H", 0.5, 0.3333, 0.3488], ["H", 0.6667, 0.6667, 0.3488], ["H", 0.8333, 0.0, 0.3488], ["H", 0.6667, 0.1667, 0.3488], ["H", 0.8333, 0.5, 0.3488], ["H", 0.0, 0.8333, 0.3488], ["H", 0.0, 0.3333, 0.3488], ["Si", 0.9936, 0.4978, 0.9995], ["Si", 0.164, 0.8369, 0.0005], ["Si", 0.995, 0.0024, 0.9993], ["Si", 0.1651, 0.3355, 0.9996], ["Si", 0.3283, 0.6683, 0.9988], ["Si", 0.3344, 0.1702, 0.9996], ["Si", 0.4965, 0.5001, 0.0007], ["Si", 0.6637, 0.8338, 0.0022], ["Si", 0.5012, 0.0024, 0.996], ["Si", 0.6619, 0.3373, 0.9991], ["Si", 0.8332, 0.6698, 0.9978], ["Si", 0.8313, 0.1689, 0.002], ["C", 0.1613, 0.6664, 0.0134], ["C", 0.3353, 0.0027, 0.0129], ["C", 0.1643, 0.1668, 0.0126], ["C", 0.331, 0.5031, 0.0137], ["C", 0.4958, 0.8345, 0.0131], ["C", 0.4976, 0.3349, 0.0152], ["C", 0.6659, 0.6668, 0.0135], ["C", 0.8316, 0.002, 0.0155], ["C", 0.6638, 0.1692, 0.0129], ["C", 0.8308, 0.5027, 0.0131], ["C", 0.9964, 0.8364, 0.0132], ["C", 0.9984, 0.3349, 0.0143], ["Si", 0.1657, 0.6663, 0.0558], ["Si", 0.3347, 0.0009, 0.0555], ["Si", 0.1662, 0.1665, 0.0557], ["Si", 0.333, 0.5007, 0.056], ["Si", 0.4986, 0.8337, 0.0557], ["Si", 0.4997, 0.3333, 0.0565], ["Si", 0.6669, 0.6663, 0.056], ["Si", 0.8335, 0.0005, 0.0569], ["Si", 0.6653, 0.1667, 0.0556], ["Si", 0.8329, 0.5007, 0.0557], ["Si", 0.999, 0.8338, 0.0558], ["Si", 0.9999, 0.3339, 0.0563], ["C", 0.1667, 0.5, 0.0701], ["C", 0.3333, 0.8333, 0.0701], ["C", 0.1667, 1.0, 0.0701], ["C", 0.3333, 0.3333, 0.0701], ["C", 0.5, 0.6667, 0.0701], ["C", 0.5, 0.1667, 0.0701], ["C", 0.6667, 0.5, 0.0701], ["C", 0.8333, 0.8333, 0.0701], ["C", 0.6667, 1.0, 0.0701], ["C", 0.8333, 0.3333, 0.0701], ["C", 0.0, 0.6667, 0.0701], ["C", 0.0, 0.1667, 0.0701], ["Si", 0.1667, 0.5, 0.1124], ["Si", 0.3333, 0.8333, 0.1124], ["Si", 0.1667, 1.0, 0.1124], ["Si", 0.3333, 0.3333, 0.1124], ["Si", 0.5, 0.6667, 0.1124], ["Si", 0.5, 0.1667, 0.1124], ["Si", 0.6667, 0.5, 0.1124], ["Si", 0.8333, 0.8333, 0.1124], ["Si", 0.6667, 1.0, 0.1124], ["Si", 0.8333, 0.3333, 0.1124], ["Si", 0.0, 0.6667, 0.1124], ["Si", 0.0, 0.1667, 0.1124], ["C", 0.1667, 0.6667, 0.1264], ["C", 0.3333, 0.0, 0.1264], ["C", 0.1667, 0.1667, 0.1264], ["C", 0.3333, 0.5, 0.1264], ["C", 0.5, 0.8333, 0.1264], ["C", 0.5, 0.3333, 0.1264], ["C", 0.6667, 0.6667, 0.1264], ["C", 0.8333, 0.0, 0.1264], ["C", 0.6667, 0.1667, 0.1264], ["C", 0.8333, 0.5, 0.1264], ["C", 0.0, 0.8333, 0.1264], ["C", 0.0, 0.3333, 0.1264], ["Si", 0.1667, 0.6667, 0.1686], ["Si", 0.3333, 0.0, 0.1686], ["Si", 0.1667, 0.1667, 0.1686], ["Si", 0.3333, 0.5, 0.1686], ["Si", 0.5, 0.8333, 0.1686], ["Si", 0.5, 0.3333, 0.1686], ["Si", 0.6667, 0.6667, 0.1686], ["Si", 0.8333, 0.0, 0.1686], ["Si", 0.6667, 0.1667, 0.1686], ["Si", 0.8333, 0.5, 0.1686], ["Si", 0.0, 0.8333, 0.1686], ["Si", 0.0, 0.3333, 0.1686], ["C", 1.0, 0.5, 0.1825], ["C", 0.1667, 0.8333, 0.1825], ["C", 0.0, 0.0, 0.1825], ["C", 0.1667, 0.3333, 0.1825], ["C", 0.3333, 0.6667, 0.1825], ["C", 0.3333, 0.1667, 0.1825], ["C", 0.5, 0.5, 0.1825], ["C", 0.6667, 0.8333, 0.1825], ["C", 0.5, 1.0, 0.1825], ["C", 0.6667, 0.3333, 0.1825], ["C", 0.8333, 0.6667, 0.1825], ["C", 0.8333, 0.1667, 0.1825], ["Si", 1.0, 0.5, 0.2247], ["Si", 0.1667, 0.8333, 0.2247], ["Si", 0.0, 0.0, 0.2247], ["Si", 0.1667, 0.3333, 0.2247], ["Si", 0.3333, 0.6667, 0.2247], ["Si", 0.3333, 0.1667, 0.2247], ["Si", 0.5, 0.5, 0.2247], ["Si", 0.6667, 0.8333, 0.2247], ["Si", 0.5, 1.0, 0.2247], ["Si", 0.6667, 0.3333, 0.2247], ["Si", 0.8333, 0.6667, 0.2247], ["Si", 0.8333, 0.1667, 0.2247], ["C", 0.1667, 0.6667, 0.2388], ["C", 0.3333, 0.0, 0.2388], ["C", 0.1667, 0.1667, 0.2388], ["C", 0.3333, 0.5, 0.2388], ["C", 0.5, 0.8333, 0.2388], ["C", 0.5, 0.3333, 0.2388], ["C", 0.6667, 0.6667, 0.2388], ["C", 0.8333, 0.0, 0.2388], ["C", 0.6667, 0.1667, 0.2388], ["C", 0.8333, 0.5, 0.2388], ["C", 0.0, 0.8333, 0.2388], ["C", 0.0, 0.3333, 0.2388], ["H", 0.1667, 0.6667, 0.2627], ["H", 0.3333, 0.0, 0.2627], ["H", 0.1667, 0.1667, 0.2627], ["H", 0.3333, 0.5, 0.2627], ["H", 0.5, 0.8333, 0.2627], ["H", 0.5, 0.3333, 0.2627], ["H", 0.6667, 0.6667, 0.2627], ["H", 0.8333, 0.0, 0.2627], ["H", 0.6667, 0.1667, 0.2627], ["H", 0.8333, 0.5, 0.2627], ["H", 0.0, 0.8333, 0.2627], ["H", 0.0, 0.3333, 0.2627], ["N", 0.6846, 0.4604, 0.7062], ["O", 0.3828, 0.6454, 0.8021], ["Hf", 0.0074, 0.7574, 0.7689], ["O", 0.9254, 0.1151, 0.697], ["Si", 0.8153, 0.9988, 0.9524], ["O", 0.2079, 0.9016, 0.7635], ["N", 0.4846, 0.0865, 0.8218], ["Hf", 0.3895, 0.4105, 0.8806], ["O", 0.6365, 0.3382, 0.6501], ["O", 0.6955, 0.5164, 0.7702], ["Si", 0.4925, 0.3428, 0.9492], ["O", 0.3703, 0.8654, 0.6926], ["O", 0.5219, 0.6181, 0.8709], ["O", 0.1937, 0.5915, 0.6929], ["Si", 0.6526, 0.5229, 0.8059], ["O", 0.2358, 0.0156, 0.8441], ["O", 0.3063, 0.6221, 0.7468], ["N", 0.8608, 0.32, 0.7109], ["O", 0.0068, 0.8273, 0.9113], ["Hf", 0.0493, 0.6517, 0.8753], ["Hf", 0.414, 0.0332, 0.7762], ["O", 0.9769, 0.3604, 0.9095], ["N", 0.3006, 0.9893, 0.8998], ["N", 0.6494, 0.3465, 0.961], ["Si", 0.8761, 0.8099, 0.8336], ["O", 0.8463, 0.554, 0.9092], ["Hf", 0.0575, 0.3321, 0.8695], ["O", 0.72, 0.4412, 0.8254], ["O", 0.0654, 0.1126, 0.7658], ["Si", 0.561, 0.3236, 0.684], ["O", 0.9787, 0.4754, 0.9625], ["O", 0.3425, 0.6831, 0.6463], ["O", 0.5726, 0.1973, 0.7546], ["O", 0.2294, 0.3686, 0.7864], ["Si", 0.8006, 0.1345, 0.7149], ["O", 0.8755, 0.8145, 0.7443], ["Hf", 0.1282, 0.9971, 0.8833], ["O", 0.6623, 0.1842, 0.9106], ["O", 0.5138, 0.0072, 0.647], ["Si", 0.3378, 0.4819, 0.8114], ["O", 0.5315, 0.5468, 0.6475], ["O", 0.1638, 0.8464, 0.9647], ["O", 0.6818, 0.8512, 0.966], ["Si", 0.4414, 0.7245, 0.7699], ["O", 0.1469, 0.1923, 0.8812], ["Hf", 0.2959, 0.8582, 0.9335], ["O", 0.1624, 0.3387, 0.6472], ["O", 0.9577, 0.8808, 0.8016], ["Si", 0.2976, 0.547, 0.7151], ["O", 0.8271, 0.1518, 0.9647], ["Si", 0.8541, 0.7023, 0.9251], ["O", 0.853, 0.191, 0.6469], ["Hf", 0.9671, 0.9205, 0.6914], ["O", 0.1616, 0.6642, 0.9133], ["O", 0.2544, 0.426, 0.8428], ["O", 0.4647, 0.8846, 0.7708], ["Si", 0.2722, 0.2561, 0.7087], ["O", 0.2489, 0.4588, 0.9004], ["O", 0.8303, 0.3237, 0.7951], ["Hf", 0.0084, 0.3151, 0.6762], ["O", 0.9842, 0.7766, 0.8535], ["O", 0.5902, 0.9432, 0.855], ["Si", 0.3729, 0.1577, 0.8294], ["O", 0.8069, 0.6665, 0.6462], ["O", 0.6498, 0.0203, 0.6988], ["O", 0.4769, 0.358, 0.9141], ["O", 0.0074, 0.7576, 0.693], ["O", 0.4918, 0.484, 0.9644], ["Hf", 0.8067, 0.3703, 0.9303], ["O", 0.9727, 0.6111, 0.7996], ["Hf", 0.9022, 0.5463, 0.6956], ["O", 0.7945, 0.0883, 0.7488], ["O", 0.9968, 0.982, 0.6486], ["O", 0.2405, 0.7516, 0.855], ["O", 0.1854, 0.8046, 0.6488], ["O", 0.4585, 0.5797, 0.7086], ["O", 0.4284, 0.2926, 0.8509], ["O", 0.3097, 0.6657, 0.962], ["Hf", 0.6512, 0.8154, 0.8833], ["O", 0.1975, 0.367, 0.708], ["Hf", 0.3941, 0.9396, 0.8637], ["O", 0.6676, 0.827, 0.6439], ["Hf", 0.6514, 0.632, 0.7287], ["N", 0.9792, 0.4714, 0.8501], ["O", 0.5949, 0.7365, 0.76], ["Hf", 0.7091, 0.1019, 0.8265], ["N", 0.5009, 0.9921, 0.9574], ["Si", 0.677, 0.6955, 0.6606], ["O", 0.7257, 0.6813, 0.8203], ["O", 0.8319, 0.8935, 0.858], ["Hf", 0.7656, 0.3673, 0.7535], ["Hf", 0.1625, 0.4907, 0.9359], ["O", 0.3303, 0.2757, 0.7429], ["O", 0.7453, 0.9973, 0.9195], ["Si", 0.2652, 0.7377, 0.6702], ["Si", 0.2294, 0.2286, 0.7731], ["O", 0.1587, 0.0911, 0.7024], ["O", 0.5085, 0.157, 0.6931], ["N", 0.7405, 0.7629, 0.6939], ["O", 0.1626, 0.3453, 0.9636], ["O", 0.4037, 0.3165, 0.6845], ["O", 0.9662, 0.0047, 0.9618], ["O", 0.8437, 0.6768, 0.9612], ["O", 0.9847, 0.4878, 0.6513], ["O", 0.4845, 0.8847, 0.9047], ["Si", 0.5143, 0.0161, 0.6833], ["Si", 0.8852, 0.4633, 0.8192], ["O", 0.7317, 0.7353, 0.9137], ["O", 0.3534, 0.1944, 0.9631], ["O", 0.3173, 0.1709, 0.7949], ["O", 0.9409, 0.5782, 0.7395], ["Si", 0.5995, 0.0266, 0.9256], ["Hf", 0.8579, 0.9662, 0.7706], ["O", 0.4822, 0.4668, 0.8066], ["O", 0.8845, 0.1824, 0.8501], ["O", 0.7444, 0.9757, 0.8032]]}, "structure_after_r2scan": {"lattice_angstrom": [[9.228, 5.328, 0.0], [-9.228, 5.328, 0.0], [0.0, 0.0, 44.816]], "sites_fractional": [["Si", 0.997, 0.4949, 0.6142], ["Si", 0.1683, 0.8238, 0.6132], ["Si", 0.9982, 0.9928, 0.6133], ["Si", 0.1684, 0.3357, 0.6116], ["Si", 0.3361, 0.668, 0.6104], ["Si", 0.3323, 0.1661, 0.6051], ["Si", 0.5051, 0.5093, 0.6119], ["Si", 0.6682, 0.8348, 0.6087], ["Si", 0.5074, 0.0017, 0.6115], ["Si", 0.663, 0.3319, 0.614], ["Si", 0.8315, 0.6655, 0.6104], ["Si", 0.8381, 0.1691, 0.6118], ["C", 0.1647, 0.6607, 0.5977], ["C", 0.3343, 0.998, 0.5992], ["C", 0.1645, 0.1643, 0.5983], ["C", 0.3362, 0.501, 0.5978], ["C", 0.5009, 0.8351, 0.5963], ["C", 0.4995, 0.3357, 0.5987], ["C", 0.6686, 0.6678, 0.5951], ["C", 0.837, 0.0016, 0.5975], ["C", 0.6691, 0.1698, 0.5982], ["C", 0.8313, 0.4967, 0.5992], ["C", 0.004, 0.8301, 0.5984], ["C", 0.0025, 0.3352, 0.5973], ["Si", 0.1649, 0.6644, 0.5557], ["Si", 0.333, 0.9988, 0.5551], ["Si", 0.1653, 0.166, 0.555], ["Si", 0.3339, 0.5006, 0.5555], ["Si", 0.5004, 0.8338, 0.5549], ["Si", 0.5005, 0.3346, 0.5551], ["Si", 0.6667, 0.6668, 0.5544], ["Si", 0.8343, 0.0004, 0.5555], ["Si", 0.6679, 0.1677, 0.5559], ["Si", 0.8333, 0.4987, 0.5562], ["Si", 0.0005, 0.8322, 0.5559], ["Si", 0.0006, 0.3346, 0.5556], ["C", 0.1667, 0.5, 0.5414], ["C", 0.3333, 0.8333, 0.5414], ["C", 0.1667, 1.0, 0.5414], ["C", 0.3333, 0.3333, 0.5414], ["C", 0.5, 0.6667, 0.5414], ["C", 0.5, 0.1667, 0.5414], ["C", 0.6667, 0.5, 0.5414], ["C", 0.8333, 0.8333, 0.5414], ["C", 0.6667, 1.0, 0.5414], ["C", 0.8333, 0.3333, 0.5414], ["C", 0.0, 0.6667, 0.5414], ["C", 0.0, 0.1667, 0.5414], ["Si", 0.1667, 0.5, 0.4991], ["Si", 0.3333, 0.8333, 0.4991], ["Si", 0.1667, 1.0, 0.4991], ["Si", 0.3333, 0.3333, 0.4991], ["Si", 0.5, 0.6667, 0.4991], ["Si", 0.5, 0.1667, 0.4991], ["Si", 0.6667, 0.5, 0.4991], ["Si", 0.8333, 0.8333, 0.4991], ["Si", 0.6667, 1.0, 0.4991], ["Si", 0.8333, 0.3333, 0.4991], ["Si", 0.0, 0.6667, 0.4991], ["Si", 0.0, 0.1667, 0.4991], ["C", 0.1667, 0.6667, 0.485], ["C", 0.3333, 0.0, 0.485], ["C", 0.1667, 0.1667, 0.485], ["C", 0.3333, 0.5, 0.485], ["C", 0.5, 0.8333, 0.485], ["C", 0.5, 0.3333, 0.485], ["C", 0.6667, 0.6667, 0.485], ["C", 0.8333, 0.0, 0.485], ["C", 0.6667, 0.1667, 0.485], ["C", 0.8333, 0.5, 0.485], ["C", 0.0, 0.8333, 0.485], ["C", 0.0, 0.3333, 0.485], ["Si", 0.1667, 0.6667, 0.4429], ["Si", 0.3333, 0.0, 0.4429], ["Si", 0.1667, 0.1667, 0.4429], ["Si", 0.3333, 0.5, 0.4429], ["Si", 0.5, 0.8333, 0.4429], ["Si", 0.5, 0.3333, 0.4429], ["Si", 0.6667, 0.6667, 0.4429], ["Si", 0.8333, 0.0, 0.4429], ["Si", 0.6667, 0.1667, 0.4429], ["Si", 0.8333, 0.5, 0.4429], ["Si", 0.0, 0.8333, 0.4429], ["Si", 0.0, 0.3333, 0.4429], ["C", 1.0, 0.5, 0.429], ["C", 0.1667, 0.8333, 0.429], ["C", 0.0, 0.0, 0.429], ["C", 0.1667, 0.3333, 0.429], ["C", 0.3333, 0.6667, 0.429], ["C", 0.3333, 0.1667, 0.429], ["C", 0.5, 0.5, 0.429], ["C", 0.6667, 0.8333, 0.429], ["C", 0.5, 1.0, 0.429], ["C", 0.6667, 0.3333, 0.429], ["C", 0.8333, 0.6667, 0.429], ["C", 0.8333, 0.1667, 0.429], ["Si", 1.0, 0.5, 0.3868], ["Si", 0.1667, 0.8333, 0.3868], ["Si", 0.0, 0.0, 0.3868], ["Si", 0.1667, 0.3333, 0.3868], ["Si", 0.3333, 0.6667, 0.3868], ["Si", 0.3333, 0.1667, 0.3868], ["Si", 0.5, 0.5, 0.3868], ["Si", 0.6667, 0.8333, 0.3868], ["Si", 0.5, 1.0, 0.3868], ["Si", 0.6667, 0.3333, 0.3868], ["Si", 0.8333, 0.6667, 0.3868], ["Si", 0.8333, 0.1667, 0.3868], ["C", 0.1667, 0.6667, 0.3727], ["C", 0.3333, 0.0, 0.3727], ["C", 0.1667, 0.1667, 0.3727], ["C", 0.3333, 0.5, 0.3727], ["C", 0.5, 0.8333, 0.3727], ["C", 0.5, 0.3333, 0.3727], ["C", 0.6667, 0.6667, 0.3727], ["C", 0.8333, 0.0, 0.3727], ["C", 0.6667, 0.1667, 0.3727], ["C", 0.8333, 0.5, 0.3727], ["C", 0.0, 0.8333, 0.3727], ["C", 0.0, 0.3333, 0.3727], ["H", 0.1667, 0.6667, 0.3488], ["H", 0.3333, 0.0, 0.3488], ["H", 0.1667, 0.1667, 0.3488], ["H", 0.3333, 0.5, 0.3488], ["H", 0.5, 0.8333, 0.3488], ["H", 0.5, 0.3333, 0.3488], ["H", 0.6667, 0.6667, 0.3488], ["H", 0.8333, 0.0, 0.3488], ["H", 0.6667, 0.1667, 0.3488], ["H", 0.8333, 0.5, 0.3488], ["H", 0.0, 0.8333, 0.3488], ["H", 0.0, 0.3333, 0.3488], ["Si", 0.9943, 0.4953, 0.9998], ["Si", 0.1651, 0.8351, 0.0006], ["Si", 0.996, 0.0005, 0.9998], ["Si", 0.1657, 0.3329, 0.0003], ["Si", 0.3287, 0.6653, 0.9991], ["Si", 0.3349, 0.1684, 1.0], ["Si", 0.4975, 0.498, 0.0009], ["Si", 0.6645, 0.8316, 0.0024], ["Si", 0.5015, 0.9995, 0.9963], ["Si", 0.6634, 0.3352, 0.9995], ["Si", 0.8342, 0.6678, 0.9983], ["Si", 0.8319, 0.1666, 0.0022], ["C", 0.1621, 0.6646, 0.0135], ["C", 0.3357, 0.001, 0.013], ["C", 0.1652, 0.1649, 0.0131], ["C", 0.3321, 0.5011, 0.0139], ["C", 0.4965, 0.8319, 0.0132], ["C", 0.4986, 0.3332, 0.0154], ["C", 0.6665, 0.665, 0.0136], ["C", 0.832, 0.0002, 0.0157], ["C", 0.6646, 0.1672, 0.013], ["C", 0.8319, 0.501, 0.0133], ["C", 0.9976, 0.8347, 0.0134], ["C", 0.9988, 0.3326, 0.0146], ["Si", 0.1656, 0.6658, 0.0558], ["Si", 0.3347, 0.0006, 0.0555], ["Si", 0.1663, 0.166, 0.0558], ["Si", 0.3332, 0.5005, 0.056], ["Si", 0.4986, 0.8331, 0.0557], ["Si", 0.4999, 0.3331, 0.0565], ["Si", 0.6669, 0.6659, 0.056], ["Si", 0.8335, 0.0002, 0.0569], ["Si", 0.6654, 0.1663, 0.0556], ["Si", 0.8331, 0.5003, 0.0557], ["Si", 0.9992, 0.8336, 0.0558], ["Si", 0.9998, 0.3334, 0.0564], ["C", 0.1667, 0.5, 0.0701], ["C", 0.3333, 0.8333, 0.0701], ["C", 0.1667, 1.0, 0.0701], ["C", 0.3333, 0.3333, 0.0701], ["C", 0.5, 0.6667, 0.0701], ["C", 0.5, 0.1667, 0.0701], ["C", 0.6667, 0.5, 0.0701], ["C", 0.8333, 0.8333, 0.0701], ["C", 0.6667, 1.0, 0.0701], ["C", 0.8333, 0.3333, 0.0701], ["C", 0.0, 0.6667, 0.0701], ["C", 0.0, 0.1667, 0.0701], ["Si", 0.1667, 0.5, 0.1124], ["Si", 0.3333, 0.8333, 0.1124], ["Si", 0.1667, 1.0, 0.1124], ["Si", 0.3333, 0.3333, 0.1124], ["Si", 0.5, 0.6667, 0.1124], ["Si", 0.5, 0.1667, 0.1124], ["Si", 0.6667, 0.5, 0.1124], ["Si", 0.8333, 0.8333, 0.1124], ["Si", 0.6667, 1.0, 0.1124], ["Si", 0.8333, 0.3333, 0.1124], ["Si", 0.0, 0.6667, 0.1124], ["Si", 0.0, 0.1667, 0.1124], ["C", 0.1667, 0.6667, 0.1264], ["C", 0.3333, 0.0, 0.1264], ["C", 0.1667, 0.1667, 0.1264], ["C", 0.3333, 0.5, 0.1264], ["C", 0.5, 0.8333, 0.1264], ["C", 0.5, 0.3333, 0.1264], ["C", 0.6667, 0.6667, 0.1264], ["C", 0.8333, 0.0, 0.1264], ["C", 0.6667, 0.1667, 0.1264], ["C", 0.8333, 0.5, 0.1264], ["C", 0.0, 0.8333, 0.1264], ["C", 0.0, 0.3333, 0.1264], ["Si", 0.1667, 0.6667, 0.1686], ["Si", 0.3333, 0.0, 0.1686], ["Si", 0.1667, 0.1667, 0.1686], ["Si", 0.3333, 0.5, 0.1686], ["Si", 0.5, 0.8333, 0.1686], ["Si", 0.5, 0.3333, 0.1686], ["Si", 0.6667, 0.6667, 0.1686], ["Si", 0.8333, 0.0, 0.1686], ["Si", 0.6667, 0.1667, 0.1686], ["Si", 0.8333, 0.5, 0.1686], ["Si", 0.0, 0.8333, 0.1686], ["Si", 0.0, 0.3333, 0.1686], ["C", 1.0, 0.5, 0.1825], ["C", 0.1667, 0.8333, 0.1825], ["C", 0.0, 0.0, 0.1825], ["C", 0.1667, 0.3333, 0.1825], ["C", 0.3333, 0.6667, 0.1825], ["C", 0.3333, 0.1667, 0.1825], ["C", 0.5, 0.5, 0.1825], ["C", 0.6667, 0.8333, 0.1825], ["C", 0.5, 1.0, 0.1825], ["C", 0.6667, 0.3333, 0.1825], ["C", 0.8333, 0.6667, 0.1825], ["C", 0.8333, 0.1667, 0.1825], ["Si", 1.0, 0.5, 0.2247], ["Si", 0.1667, 0.8333, 0.2247], ["Si", 0.0, 0.0, 0.2247], ["Si", 0.1667, 0.3333, 0.2247], ["Si", 0.3333, 0.6667, 0.2247], ["Si", 0.3333, 0.1667, 0.2247], ["Si", 0.5, 0.5, 0.2247], ["Si", 0.6667, 0.8333, 0.2247], ["Si", 0.5, 1.0, 0.2247], ["Si", 0.6667, 0.3333, 0.2247], ["Si", 0.8333, 0.6667, 0.2247], ["Si", 0.8333, 0.1667, 0.2247], ["C", 0.1667, 0.6667, 0.2388], ["C", 0.3333, 0.0, 0.2388], ["C", 0.1667, 0.1667, 0.2388], ["C", 0.3333, 0.5, 0.2388], ["C", 0.5, 0.8333, 0.2388], ["C", 0.5, 0.3333, 0.2388], ["C", 0.6667, 0.6667, 0.2388], ["C", 0.8333, 0.0, 0.2388], ["C", 0.6667, 0.1667, 0.2388], ["C", 0.8333, 0.5, 0.2388], ["C", 0.0, 0.8333, 0.2388], ["C", 0.0, 0.3333, 0.2388], ["H", 0.1667, 0.6667, 0.2627], ["H", 0.3333, 0.0, 0.2627], ["H", 0.1667, 0.1667, 0.2627], ["H", 0.3333, 0.5, 0.2627], ["H", 0.5, 0.8333, 0.2627], ["H", 0.5, 0.3333, 0.2627], ["H", 0.6667, 0.6667, 0.2627], ["H", 0.8333, 0.0, 0.2627], ["H", 0.6667, 0.1667, 0.2627], ["H", 0.8333, 0.5, 0.2627], ["H", 0.0, 0.8333, 0.2627], ["H", 0.0, 0.3333, 0.2627], ["N", 0.6882, 0.4529, 0.7063], ["O", 0.3882, 0.6312, 0.8024], ["Hf", 0.0115, 0.7443, 0.769], ["O", 0.9304, 0.1079, 0.6971], ["Si", 0.8181, 0.9965, 0.9526], ["O", 0.212, 0.8871, 0.7643], ["N", 0.4905, 0.0771, 0.8212], ["Hf", 0.3919, 0.4003, 0.8806], ["O", 0.6385, 0.3325, 0.6502], ["O", 0.702, 0.5059, 0.7705], ["Si", 0.4955, 0.3389, 0.9495], ["O", 0.3735, 0.861, 0.6928], ["O", 0.5239, 0.6086, 0.8715], ["O", 0.2005, 0.5868, 0.6934], ["Si", 0.6568, 0.5086, 0.8062], ["O", 0.2417, 0.0032, 0.8441], ["O", 0.3134, 0.6126, 0.7471], ["N", 0.8662, 0.3111, 0.7113], ["O", 0.0064, 0.8295, 0.913], ["Hf", 0.0564, 0.6424, 0.8749], ["Hf", 0.4195, 0.0216, 0.7761], ["O", 0.978, 0.3492, 0.9102], ["N", 0.2978, 0.9719, 0.8994], ["N", 0.6525, 0.3433, 0.9613], ["Si", 0.8782, 0.797, 0.834], ["O", 0.8513, 0.5516, 0.91], ["Hf", 0.0588, 0.3182, 0.8705], ["O", 0.7233, 0.4251, 0.8254], ["O", 0.0685, 0.0967, 0.7659], ["Si", 0.5649, 0.3172, 0.6841], ["O", 0.9789, 0.4693, 0.9628], ["O", 0.3435, 0.6798, 0.6466], ["O", 0.5818, 0.1874, 0.7553], ["O", 0.2315, 0.3533, 0.7869], ["Si", 0.8047, 0.1252, 0.7151], ["O", 0.8801, 0.8019, 0.7439], ["Hf", 0.1281, 0.9847, 0.8829], ["O", 0.6631, 0.1779, 0.9112], ["O", 0.5174, 0.0041, 0.6472], ["Si", 0.3414, 0.467, 0.8117], ["O", 0.5332, 0.5426, 0.6479], ["O", 0.1677, 0.8431, 0.9648], ["O", 0.6845, 0.8501, 0.9663], ["Si", 0.4474, 0.7126, 0.7706], ["O", 0.1472, 0.1802, 0.8813], ["Hf", 0.2965, 0.8466, 0.934], ["O", 0.1664, 0.3341, 0.6474], ["O", 0.9578, 0.8636, 0.8016], ["Si", 0.3042, 0.5401, 0.715], ["O", 0.8274, 0.1484, 0.9649], ["Si", 0.8559, 0.6981, 0.9257], ["O", 0.8532, 0.1855, 0.6473], ["Hf", 0.9717, 0.9086, 0.6914], ["O", 0.1607, 0.6528, 0.9136], ["O", 0.2578, 0.4134, 0.8431], ["O", 0.4716, 0.8732, 0.7724], ["Si", 0.2759, 0.2473, 0.7088], ["O", 0.2509, 0.446, 0.9011], ["O", 0.8389, 0.3131, 0.7953], ["Hf", 0.011, 0.3047, 0.6763], ["O", 0.9894, 0.7685, 0.8544], ["O", 0.5939, 0.9345, 0.8553], ["Si", 0.3775, 0.146, 0.8292], ["O", 0.8095, 0.6659, 0.6465], ["O", 0.653, 0.0117, 0.699], ["O", 0.4801, 0.3517, 0.9144], ["O", 0.0148, 0.7487, 0.6934], ["O", 0.494, 0.4799, 0.9646], ["Hf", 0.8085, 0.3654, 0.9305], ["O", 0.9773, 0.5996, 0.8], ["Hf", 0.9047, 0.5355, 0.6956], ["O", 0.7987, 0.0771, 0.7489], ["O", 0.0003, 0.9779, 0.6489], ["O", 0.2469, 0.7379, 0.855], ["O", 0.1886, 0.8029, 0.6491], ["O", 0.4652, 0.571, 0.7092], ["O", 0.4302, 0.2783, 0.8513], ["O", 0.3092, 0.6594, 0.9623], ["Hf", 0.6529, 0.8056, 0.8836], ["O", 0.2029, 0.3595, 0.7084], ["Hf", 0.3956, 0.929, 0.8634], ["O", 0.6671, 0.8229, 0.6446], ["Hf", 0.6589, 0.6245, 0.729], ["N", 0.981, 0.459, 0.8509], ["O", 0.6021, 0.726, 0.761], ["Hf", 0.7136, 0.0892, 0.8267], ["N", 0.5012, 0.9861, 0.9577], ["Si", 0.6776, 0.6916, 0.661], ["O", 0.7283, 0.6644, 0.8218], ["O", 0.8341, 0.881, 0.8583], ["Hf", 0.7737, 0.3564, 0.7543], ["Hf", 0.163, 0.4808, 0.9362], ["O", 0.3341, 0.2644, 0.743], ["O", 0.7485, 0.9929, 0.9196], ["Si", 0.2662, 0.7332, 0.6706], ["Si", 0.232, 0.2145, 0.773], ["O", 0.1618, 0.082, 0.7026], ["O", 0.5155, 0.1519, 0.6937], ["N", 0.744, 0.7578, 0.6944], ["O", 0.1633, 0.3396, 0.9644], ["O", 0.4064, 0.3072, 0.6844], ["O", 0.968, 0.0033, 0.9626], ["O", 0.8458, 0.674, 0.9618], ["O", 0.9881, 0.4844, 0.6517], ["O", 0.4865, 0.8766, 0.9053], ["Si", 0.5189, 0.0104, 0.6833], ["Si", 0.8904, 0.4513, 0.8196], ["O", 0.7299, 0.7271, 0.9147], ["O", 0.3555, 0.1921, 0.9636], ["O", 0.3195, 0.1571, 0.7949], ["O", 0.9444, 0.5666, 0.7395], ["Si", 0.6005, 0.0197, 0.9259], ["Hf", 0.8598, 0.952, 0.7705], ["O", 0.4859, 0.452, 0.807], ["O", 0.8838, 0.169, 0.8516], ["O", 0.7557, 0.9648, 0.8042]]}, "definitions": "The barrier for holes is the channel's valence edge less the insulator's, and that for electrons is the insulator's conduction edge less the channel's. By our own rule, the glass's valence edge passes over one filled level for every 20 anions, which in oxides usually puts it 0.2 to 0.7 eV under the highest, and with nitrogen can put it further. Its conduction edge passes over up to as many empty levels that are spread over fewer than ten atoms.", "run_times": ["r²SCAN and HSE06 on the channel's crystal (8 atoms): 8 s on 16 vCPUs (Intel Xeon).", "melt, quench and vibrations of the glass with PET-MAD, 6 runs (110 atoms): 925 to 1,493 s each on 4 vCPUs (Intel Xeon).", "r²SCAN relaxation of the glass in the DFT code, 6 runs (110 atoms): 160 to 501 s each on 16 vCPUs (AMD EPYC).", "levels of the glass in the DFT code, once with HSE06 and twice with dielectric-dependent PBE0, 6 runs (110 atoms): 530 to 707 s each on 16 vCPUs (AMD EPYC, Intel Xeon).", "melt and quench of the insulator on the channel with PET-MAD, 10 runs (284 atoms): 623 to 2,651 s each on 16 vCPUs (AMD EPYC, Intel Xeon).", "r²SCAN relaxation of the stack in the DFT code, 10 runs (380 atoms): 234 to 429 s each on 16 vCPUs (AMD EPYC, Intel Xeon)."]}